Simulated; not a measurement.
{"formula": "TlLa2CuS4", "space_group": "Cmcm", "property": "relaxed structure and formation energy", "method": {"name": "r²SCAN+rVV10", "program": "our DFT code"}, "notes": ["A learned potential took the relaxation's first steps, and DFT finished it. No distortion of lower symmetry was looked for, except any that an order of spins or orbitals brings, so the crystal may be unstable against one.", "The values with spin–orbit coupling rest on a further run, with no atom moved. All the others leave it out. In our tests on six compounds, our DFT code and VASP differed by 0.01 eV per atom on average in the coupling's effect on the formation energy.", "The hull is built from a list of measured and predicted phases of these elements, in the same method. Most of those were relaxed by a learned potential and then loosely by DFT, which in a few left the potential's cell as it was.", "In our tests the cohesive energies of 22 transition metals missed by 0.4 eV per atom on average, and a compound carries its elements' errors in proportion.", "Without spin–orbit coupling, which lowers free atoms of Tl, Pb, Bi and Po, the cohesive energy is too high.", "A label such as S1 counts that element's sites, in the structure's order.", "Our list of phases has no other structure of this formula, so none was compared.", "r²SCAN+rVV10 puts Cu's and Ag's filled d levels too high, so such a compound's gap is typically 0.6 to 1.1 eV too narrow, and can close."], "values": {"formation_energy_eV_per_atom": -1.706, "energy_above_hull_meV_per_atom": 25, "cohesive_energy_eV_per_atom": 5.11, "band_gap_eV": 1.18, "gap_is_direct": false, "least_direct_gap_eV": 1.38, "density_g_per_cm3": 5.47, "volume_Å3_per_atom": 25.59, "magnetic_order": "none", "formation_energy_with_spin_orbit_eV_per_atom": -1.686, "band_gap_with_spin_orbit_eV": 1.17, "least_direct_gap_with_spin_orbit_eV": 1.36, "dimensions_of_bonding": 3, "is_polar": false, "nearest_neighbours_Å": {"Cu–S": 2.32, "La–S": 2.79, "Tl–S": 3.25}, "neighbours": {"Tl": "8 S (2 at 3.25, 4 at 3.36 and 2 at 3.81 Å) and 3 Cu (1 at 3.80 and 2 at 3.85 Å) [1 more S at 4.55 Å]", "La": "6 S at 2.79 to 2.93 Å and 2 Cu at 3.39 Å [LaS₆ octahedron, angles 85 to 95°]", "Cu": "4 S (2 at 2.32 and 2 at 2.43 Å) and 4 La at 3.39 Å [CuS₄ tetrahedron, angles 107 to 116°]", "S1": "4 La at 2.93 Å and 2 Tl at 3.81 Å", "S2": "2 Cu at 2.43 Å (116° apart), 2 La at 2.79 Å and 2 Tl at 3.25 Å", "S3": "1 Cu at 2.32 Å, 3 La (2 at 2.85 and 1 at 2.90 Å) and 2 Tl at 3.36 Å"}, "lowest_mixture_of_other_formulas": [{"formula": "LaCuS2", "space_group": "Pnma", "share_of_atoms": 0.5, "formation_energy_eV_per_atom": -1.718, "structure_is_from": "our own calculations"}, {"formula": "TlLa5S8", "space_group": "I-4", "share_of_atoms": 0.35, "formation_energy_eV_per_atom": -2.313, "structure_is_from": "the Materials Project"}, {"formula": "Tl2S", "space_group": "P3", "share_of_atoms": 0.15, "formation_energy_eV_per_atom": -0.418, "structure_is_from": "the Materials Project"}], "energy_above_that_mixture_meV_per_atom": 25}, "structure": {"cell": {"a": 4.126, "b": 14.111, "c": 14.064}, "sites": [["Tl", "4c", 0, 0.1045, 0.25], ["La", "8f", 0, 0.3655, 0.061], ["Cu", "4c", 0, 0.8351, 0.25], ["S", "4a", 0, 0, 0], ["S", "4c", 0, 0.4267, 0.25], ["S", "8f", 0, 0.2624, 0.617]], "relaxed_in": "r²SCAN+rVV10", "before_relaxation": {"source": "a calculated one from the Alexandria database", "space_group": "Cmcm", "cell": {"a": 4.157, "b": 14.252, "c": 14.161}, "sites": [["Tl", "4c", 0, 0.1045, 0.25], ["La", "8f", 0, 0.3659, 0.0611], ["Cu", "4c", 0, 0.8348, 0.25], ["S", "4a", 0, 0, 0], ["S", "4c", 0, 0.4254, 0.25], ["S", "8f", 0, 0.2604, 0.615]]}}, "notes_on_the_results": {"notes": ["Through its 8 S, Tl shares faces with 2 Tl, edges with 10 La and 3 Cu, and corners with 2 Tl, 4 La and 2 Cu. Through its 6 S, La shares edges with 5 Tl, 5 La and 2 Cu, and corners with 2 Tl, 3 La (La–S–La 144 to 180°) and 1 Cu. Through its 4 S, Cu shares edges with 3 Tl and 4 La, and corners with 2 Tl, 2 La and 2 Cu (Cu–S–Cu 116°).", "The formation energy is relative to hcp Tl, double hcp La, fcc Cu and orthorhombic S₈.", "No moments survive from a start with parallel spins.", "The band gap is indirect, from Γ to the zone-boundary point k = (0, 1, 0). The least direct gap lies at the zone-boundary point k = (0, 1, 0). Here k is in the reciprocal axes of the conventional cell."], "on_the_method": {"known_error": "On compounds with a large volume per atom in our tests, it missed measured formation enthalpies by 0.06 eV per atom and volumes by 1.7% on average. Its competing phases and elements may have used any of our builds. Put on one zero, their energies agreed within 0.13 meV per atom in nine of ten, but about one magnetic run in fifty ended in another state."}}, "run_times": {"relaxation_and_ground_state": ["The learned potential PET-MAD, first guess at the structure, which DFT may not use (16 atoms): 15 s on 4 vCPUs (AMD EPYC).", "Our DFT code, r²SCAN+rVV10 single point, 2 runs (16 atoms): 24 s (20 k-points) and 37 s (24 k-points, spin-polarised) on 4 vCPUs (Intel Xeon).", "Our DFT code, r²SCAN+rVV10 relaxation, 2 runs (16 atoms): 6 s (96 k-points, 2 steps) and 22 s (24 k-points, 7 steps) on 16 vCPUs (AMD EPYC).", "Our DFT code, r²SCAN+rVV10 single point with band energies (16 atoms, 24 k-points, bands at 60 k-points): 8 s on 16 vCPUs (AMD EPYC).", "Our DFT code, r²SCAN+rVV10 single point with band energies (16 atoms, 24 k-points, bands at 10 k-points): 41 s on 4 vCPUs (Intel Xeon).", "Our DFT code, r²SCAN+rVV10+SOC single point with band energies (16 atoms, 20 k-points, bands at 10 k-points): 25 s on 16 vCPUs (Intel Xeon).", "Together these used 24 vCPU-minutes."]}}